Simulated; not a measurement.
{"formula": "Hf2NiRhCu2Al2", "space_group": "P-4m2", "property": "Bader charges", "method": {"name": "r²SCAN, with Bader's analysis of the density", "program": "our DFT code", "known_error": "In our tests on over 100 crystals, our DFT code's and VASP's mean charges of an element differed by 0.01 e in the median, and by about 0.3 e at most, in perchlorates, where our DFT code's match a calculation with all the electrons."}, "notes": ["Sites are numbered by element in the order of the structure's list, and are given only where an element's atoms differ by 0.05 e or more.", "A Bader charge is not an oxidation state: in a salt it's usually smaller, and in an alloy it also counts how the atoms share the space.", "Our own script averages the atoms' charges, and gives any maximum of the density on a bond between two like atoms of a non-metal or metalloid to those atoms.", "Electrons between the atoms, as in an electride, count as an atom's unless the density has a maximum there.", "The values leave out spin–orbit coupling."], "structure": {"cell": {"a": 4.355, "c": 6.187}, "sites": [["Hf", "2g", 0, 0.5, 0.2415], ["Ni", "1a", 0, 0, 0], ["Rh", "1c", 0.5, 0.5, 0.5], ["Cu", "1b", 0.5, 0.5, 0], ["Cu", "1d", 0, 0, 0.5], ["Al", "2g", 0, 0.5, 0.7521]], "relaxed_in": "r²SCAN", "starting_structure": "a calculated one from the Open Quantum Materials Database"}, "values": {"mean_charges_e": {"Hf": 1.57, "Ni": -1.55, "Rh": -2.18, "Cu": -0.92, "Al": 1.22}, "charges_of_unlike_sites_e": {"Cu1": -1.01, "Cu2": -0.83}, "mean_basin_volumes_Å3": {"Hf": 13.1, "Ni": 18.0, "Rh": 23.0, "Cu": 15.7, "Al": 9.4}}, "ground_state": {"method": "r²SCAN", "program": "our DFT code", "energy_above_hull_meV_per_atom": 45, "magnetic_order": "none"}, "run_times": {"this_property": ["Our DFT code, r²SCAN single point with Bader charges (8 atoms, 720 k-points): 49 s on 4 vCPUs (AMD EPYC)."]}}